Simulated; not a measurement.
{"formula": "Rh5AuIn4", "space_group": "P4/mmm", "property": "relaxed structure and formation energy", "method": {"name": "r²SCAN", "program": "dft", "known_error": "On alloys and other crystals with few anions or none in our tests, it missed measured formation enthalpies by 0.05 eV per atom and volumes by 1.5% on average. Its competing phases and elements may have used any of our builds. Put on one zero, their energies agreed within 0.13 meV per atom in nine of ten, but about one magnetic run in fifty ended in another state."}, "notes": ["A learned potential took the relaxation's first steps, and DFT finished it. No distortion of lower symmetry was looked for, except any that an order of spins or orbitals brings, so the crystal may be unstable against one.", "The values with spin–orbit coupling rest on a further run, with no atom moved. All the others leave it out.", "The hull is built from a list of measured and predicted phases of these elements, in the same method. Most of those were relaxed by a learned potential and then loosely by DFT, which in a few left the potential's cell as it was.", "In our tests the cohesive energies of 22 transition metals missed by 0.4 eV per atom on average, and a compound carries its elements' errors in proportion.", "The states at the Fermi level are averaged over about 0.1 eV.", "A label such as Rh1 counts that element's sites, in the structure's order.", "The formation energy is relative to fcc Rh, fcc Au and tetragonal In.", "Our list of phases has no other structure of this formula, so none was compared."], "structure": {"cell": {"a": 3.203, "c": 15.898}, "sites": [["Rh", "1a", 0, 0, 0], ["Rh", "2g", 0, 0, 0.1996], ["Rh", "2g", 0, 0, 0.3972], ["Au", "1d", 0.5, 0.5, 0.5], ["In", "2h", 0.5, 0.5, 0.1014], ["In", "2h", 0.5, 0.5, 0.3049]], "relaxed_in": "r²SCAN", "before_relaxation": {"source": "a calculated one from the Alexandria database", "space_group": "P4/mmm", "cell": {"a": 3.236, "c": 16.046}, "sites": [["Rh", "1a", 0, 0, 0], ["Rh", "2g", 0, 0, 0.1994], ["Rh", "2g", 0, 0, 0.3969], ["Au", "1d", 0.5, 0.5, 0.5], ["In", "2h", 0.5, 0.5, 0.1013], ["In", "2h", 0.5, 0.5, 0.3046]]}}, "values": {"formation_energy_eV_per_atom": -0.388, "energy_above_hull_meV_per_atom": 38, "cohesive_energy_eV_per_atom": 4.41, "band_gap_eV": 0.0, "states_at_fermi_level_per_eV_per_atom": 0.38, "unenhanced_sommerfeld_coefficient_mJ_per_K2_per_mol_of_atoms": 0.9, "density_g_per_cm3": 11.92, "volume_Å3_per_atom": 16.31, "magnetic_order": "none", "formation_energy_with_spin_orbit_eV_per_atom": -0.39, "band_gap_with_spin_orbit_eV": 0.0, "states_at_fermi_level_with_spin_orbit_per_eV_per_atom": 0.39, "dimensions_of_bonding": 3, "is_polar": false, "nearest_neighbours_Å": {"Rh–In": 2.7, "Rh–Au": 2.79}, "neighbours": {"Rh1": "8 In at 2.78 Å and 6 Rh (2 at 3.17 and 4 at 3.20 Å)", "Rh2": "8 In (4 at 2.75 and 4 at 2.82 Å) and 6 Rh (1 at 3.14, 1 at 3.17 and 4 at 3.20 Å)", "Rh3": "4 In at 2.70 Å, 4 Au at 2.79 Å and 6 Rh (1 at 3.14, 4 at 3.20 and 1 at 3.27 Å)", "Au": "8 Rh at 2.79 Å, 2 In at 3.10 Å and 4 Au at 3.20 Å", "In1": "8 Rh (4 at 2.75 and 4 at 2.78 Å) and 6 In (4 at 3.20, 1 at 3.22 and 1 at 3.24 Å)", "In2": "8 Rh (4 at 2.70 and 4 at 2.82 Å), 1 Au at 3.10 Å and 5 In (4 at 3.20 and 1 at 3.24 Å)"}, "lowest_mixture_of_other_formulas": [{"formula": "Rh6AuIn5", "space_group": "Cmmm", "share_of_atoms": 0.96, "formation_energy_eV_per_atom": -0.443, "structure_is_from": "Alexandria"}, {"formula": "Au", "share_of_atoms": 0.02}, {"formula": "Rh", "share_of_atoms": 0.02}], "energy_above_that_mixture_meV_per_atom": 38}, "notes_on_the_results": {"notes": ["No lower state came from starting with parallel or opposed spins."]}, "run_times": {"relaxation_and_ground_state": ["The learned potential PET-MAD, first guess at the structure, which DFT may not use (10 atoms): 11 s on 4 vCPUs (AMD EPYC).", "r²SCAN single point, 7 runs (10 atoms): from 7 s (256 k-points, light settings) to 24 s (256 k-points, spin-polarised, light settings) on 4 vCPUs (AMD EPYC), summing to 1.8 min.", "r²SCAN single point, 4 runs (20 atoms, 128 k-points, spin-polarised, light settings): 12 to 20 s each on 16 vCPUs (AMD EPYC), summing to 62 s.", "r²SCAN relaxation, 2 runs (10 atoms): 9 s (256 k-points, 5 steps) and 10 s (512 k-points, 4 steps) on 16 vCPUs (AMD EPYC).", "r²SCAN single point with band energies (10 atoms, 288 k-points, bands at 145 k-points): 9 s on 16 vCPUs (AMD EPYC).", "r²SCAN single point with density of states (10 atoms, 162 k-points, 1,296-point k-mesh for the density of states): 19 s on 4 vCPUs (AMD EPYC).", "r²SCAN+SOC single point with density of states (10 atoms, 162 k-points, 1,296-point k-mesh for the density of states): 29 s on 16 vCPUs (AMD EPYC).", "Together these used 41 vCPU-minutes."]}}